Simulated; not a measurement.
{"formula": "K2LiCoH6", "space_group": "P-3m1", "property": "Bader charges", "method": {"name": "r²SCAN, with Bader's analysis of the density", "program": "our DFT code", "known_error": "In our tests on over 100 crystals, our DFT code's and VASP's mean charges of an element differed by 0.01 e in the median, and by about 0.3 e at most, in perchlorates, where our DFT code's match a calculation with all the electrons."}, "notes": ["A Bader charge is not an oxidation state: in a salt it's usually smaller, and in an alloy it also counts how the atoms share the space.", "Our own script averages the atoms' charges, and gives any maximum of the density on a bond between two like atoms of a non-metal or metalloid to those atoms.", "The remaining notes are on the crystal's structure and ground state.", "The gap in r²SCAN is typically 20 to 30% too narrow, by our tests."], "values": {"mean_charges_e": {"K": 0.82, "Li": 0.86, "Co": 0.41, "H": -0.48}, "mean_basin_volumes_Å3": {"K": 22.1, "Li": 3.4, "Co": 11.4, "H": 11.3}}, "structure": {"cell": {"a": 5.583, "c": 4.694}, "sites": [["K", "2d", "1/3", "2/3", 0.276], ["Li", "1a", 0, 0, 0], ["Co", "1b", 0, 0, 0.5], ["H", "6i", 0.1315, 0.8685, 0.6913]], "relaxed_in": "r²SCAN", "starting_structure": "a calculated one, made by putting other elements into a structure from the Materials Project or the Crystallography Open Database and relaxing it with the learned potential PET-OMat"}, "ground_state": {"method": "r²SCAN", "program": "our DFT code", "energy_above_hull_meV_per_atom": 0, "magnetic_order": "none"}, "run_times": {"this_property": ["Our DFT code, r²SCAN single point with Bader charges (10 atoms, 384 k-points): 16 s on 4 vCPUs (Intel Xeon)."]}}